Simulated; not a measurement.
{"formula": "Cu2GeS3", "space_group": "Cc", "property": "the elastic constants, and the bulk, shear and Young's moduli", "method": {"name": "small strains, starting from the crystal as relaxed in revPBE+D3", "program": "our DFT code", "run_in": "revPBE+D3", "as_run": ["Our DFT code strained the relaxed crystal, in revPBE+D3."], "in_general": "The cell is strained slightly along each independent direction, its atoms are relaxed, and the elastic constants are read from the stresses, in the ground state's own method and magnetic order. The moduli are Hill's means for a dense polycrystal at 0 K. They say how a perfect crystal gives at first, and nothing of when it yields or breaks. Our DFT code, VASP or ABINIT gives the forces and stresses, and our own scripts fit the constants to them. Outside our DFT code they also relax the atoms, and they correct VASP's stress for its cutoff."}, "notes": ["Our DFT code strained the relaxed crystal, in revPBE+D3."], "values": {"bulk_modulus_in_GPa": 85, "shear_modulus_in_GPa": 33, "Young's_modulus_in_GPa": 88}, "structure": {"cell": {"a": 6.361, "b": 11.107, "c": 6.386, "beta": 109.09}, "sites": [["Cu", "4a", 0, 0.0843, 0], ["Cu", "4a", 0.0042, 0.2538, 0.5], ["Ge", "4a", 0.0206, 0.4123, 0.0197], ["S", "4a", 0.378, 0.0827, 0.1331], ["S", "4a", 0.38, 0.249, 0.6276], ["S", "4a", 0.3884, 0.4149, 0.1256]], "relaxed_in": "revPBE+D3", "starting_structure": "a calculated one from the Materials Project"}, "notes_on_the_results": {"notes": ["Elastic constants in GPa (atoms relaxed under strains of about 1%, x along a and y in the plane of a and b): C₁₁ = 142, C₁₂ = 62.2, C₁₃ = 53.7, C₂₂ = 145, C₂₃ = 54.7, C₃₃ = 141, C₄₄ = 27.0, C₅₅ = 28.0, C₆₆ = 38.2, C₁₅ = 13.3, C₂₅ = −12.9, C₃₅ = 0.9, C₄₆ = −11.7.", "A polycrystal, by Hill's mean: bulk modulus 85.4 GPa, shear modulus 33.0 GPa, Young's modulus 87.6 GPa, Poisson's ratio 0.33."]}, "run_times": {"this_calculation": ["Our DFT code, revPBE+D3 relaxation in a fixed cell for the elastic constants, 8 runs (12 atoms, 11×11×11 k-mesh): from 2.1 min to 5.8 min (both of those: 5 steps) on 16 vCPUs, summing to 34 min."]}}